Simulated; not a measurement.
{"reaction": "[SiO(C₆H₄O₂)(OH)₂]²⁻ + C₆H₆O₂ ⇌ [Si(C₆H₄O₂)₂(OH)₂]²⁻ + H₂O", "what": "Exchange of hydroxide, oxide or water for C₆H₆O₂, to give Si(IV) with 2 × catecholate, at a net charge of −2", "ligand": {"name": "catecholate", "as_a_neutral_molecule": "C₆H₆O₂", "SMILES_without_its_movable_protons,_and_with_its_donors_numbered": "[O-:1]c1ccccc1[O-:2]"}, "about": "An equilibrium in water at 25 °C and infinite dilution, of the sort that decides what wet etches, cleans and polishes dissolve and keep in solution. A complex here has one central atom, and is given in its lowest form found, with whatever number of bound waters that has. Ions and ligands are crossed to fill series, so many of these species would really precipitate, polymerise or react further, or form too slowly to be seen, and none of that is considered.", "series": ["Exchange of hydroxide, oxide or water for C₆H₆O₂, to give M(IV) with 2 × catecholate, at a net charge of −2", "Exchange of hydroxide, oxide or water for L, with a charge of 0, to give Si(IV) with 2 × L, at a net charge of −2", "Exchange of hydroxide, oxide or water for C₆H₆O₂, to give Si(IV) with n × catecholate, at a net charge of −2", "Exchange of hydroxide, oxide or water for C₆H₆O₂, to give Si(IV) with 2 × catecholate, at a net charge of q"], "method": {"solvent": "There are two models of the water, both inside a continuum. The fuller one gives each solute 12 explicit outer waters, beyond any that are bound to its centre. The other has no outer waters. The continuum has no hydrogen bonds, and hydrates small or highly charged ions too weakly, so without outer waters a reaction that neutralises charge is often too favourable by many powers of ten.", "structures": "The learned potential OrbMol-v2, with a cheap continuum and corrections from DFT, searched the number of bound waters, the donors, the protons' places, the shape and the conformation. The lowest forms were then relaxed in B3LYP-D4 by PySCF, in C-PCM water with SMD's radii, with def2-SVP on H to F, def2-TZVP on heavier atoms (less the main groups' f functions), and diffuse functions on N, chalcogens and halogens. They were ranked by their free energy in ωB97M-V, the main method, less 8 kJ/mol for each bound water, which is our estimate of its gain from outer waters. The lowest was given outer waters, as were any close second and any likely form with one or two more bound waters, which may last only among outer ones. The lowest of those was then taken, by that method and the potential's vibrations, or by DFT's own where those were in doubt. It's used in every method. The model with no outer waters uses the form from which that cluster was begun, which needn't be its own lowest. Except under its clusters, a species is described below as it is with no outer waters.", "outer_waters": "The learned potential searched about 250 arrangements of the outer waters on that form, and B3LYP-D4 relaxed the whole of the likeliest cluster in which the solute keeps its protons and ligands. Its vibrations are from one-sided differences of DFT's forces, less the potential's estimate of their anharmonic error. A solute X has the chemical potential of X(H₂O)₁₂, less that of (H₂O)₁₂ at a twelfth of the liquid's concentration. One minimum so stands for the liquid's many arrangements. Bound waters may come off as it relaxes, which leaves more than 12 outer ones, and those further ones are subtracted at water's own chemical potential. The solute's conformation isn't searched again among the waters, so it may keep an inner hydrogen bond that they would really open. A free ligand, or an ion with only water's ligands, usually has the mean of two or three independent searches. Any CCSD(T) value with outer waters is ωB97M-V's, plus what CCSD(T) changes in the reaction without them, in which each proton is for this counted as H₃O⁺ less H₂O. There is none if a species has another form among the waters.", "free_energies": "All methods share the terms for nuclear motion: a rigid rotor with B3LYP-D4's unscaled harmonic vibrations, from differences of its forces, with Grimme's free-rotor entropy for modes under about 100 cm⁻¹. Small imaginary wavenumbers, which waters' nearly free turns often give, count as real. The terms include the spin's multiplicity and the symmetry number, which for a complex and its clusters is that of its donors on the nearest ideal polyhedron, halved if it's chiral and its ligand isn't. A linear complex has the whole molecule's, if that is larger. Other forms, conformers and orbital degeneracy aren't counted. Solutes are at 1 mol/L, and water is the pure liquid.", "energies": "Final energies are single points by PySCF, in the def2-TZVPD basis with density fitting, in SMD's continuum of water at 25 °C, with SMD18's radii for Br and I and at least 2 Å for each metal. Elements past Kr have def2's scalar-relativistic core potentials, and there is no other relativity, no spin–orbit coupling and no counterpoise correction. The second continuum is C-PCM, with 1.2 times the van der Waals radii (1.32 Å for H, and at least 2.4 Å for metals) and no surface tensions. The values in a vacuum are on the same structures. There most ions with two or more negative charges don't bind their last electrons, which only the basis holds in.", "water": "With outer waters, a water molecule's chemical potential is the step from (H₂O)₁₂ to (H₂O)₁₃, by the means of about 16 searches of each. Without them, it's that of one molecule in the continuum, at 55.34 mol/L.", "properties": "Charges, spins and Wiberg's bond orders are of ωB97M-V's orbitals in SMD, in intrinsic atomic orbitals that are built on the free atoms' Hartree–Fock orbitals. The frontier levels are that calculation's too, where the lowest empty one is often a diffuse state, and the dipole is about the centre of mass.", "tests": "Of 464 species that were searched again with twice the starts, 13 came out over 14 kJ/mol lower with outer waters, which is 2.5 powers of ten in a constant, and 13 as much higher. The largest fall was 25 kJ/mol. Of 925 searches of outer waters on ions that had several, 1 ended over 25 kJ/mol above their middle one, or the lower of two. Such a stray is left out, but wouldn't be noticed in a complex with a ligand, which nearly always has only one. In 189 reactions with no outer waters, ωB97M-V/def2-QZVPPD was 2.9 kJ/mol from the main method on average (4.2% of their free energies' mean size). In 189 reactions with no outer waters, ωB97M-V by Psi4 was 0.9 kJ/mol from the main method on average (1.3% of their free energies' mean size).", "runs": "The runs below include those on rival forms, whose warnings needn't apply to the forms that are used."}, "results": [{"model": "with 12 outer waters", "equation": "[SiO(C₆H₄O₂)(OH)₂]²⁻ + C₆H₆O₂ ⇌ [Si(C₆H₄O₂)₂(OH)₂]²⁻ + H₂O", "known_error": "We found too few measured constants of this sort to check it. As a rough guide, this is the check of our binding constants. Against 553 binding constants that were measured, or follow from measured constants, ωB97M-V's values with 12 outer waters were 2.5 powers of ten off on average (50% of their mean size), with a mean error of +1.8.", "scatter": "Independent searches of one solute's outer waters scatter by about 6 kJ/mol, which here is a standard deviation of about 1.5 in the value.", "log₁₀ K of exchange": {"ωB97M-V": 9.2, "PBE0-D3(BJ)": 6.8, "r²SCAN-D4": 7.1}, "agreement": "The 3 methods agree in sign, and span 2.4, or 26% of ωB97M-V's value. They share the structures and the model of the water, whose errors aren't in that spread."}, {"model": "with no outer waters", "equation": "[SiO(C₆H₄O₂)(OH)₂]²⁻ + C₆H₆O₂ ⇌ [Si(C₆H₄O₂)₂(OH)₂]²⁻ + H₂O", "known_error": "We found too few measured constants of this sort to check it. As a rough guide, this is the check of our binding constants. Against 553 binding constants that were measured, or follow from measured constants, ωB97M-V's values with no outer waters were 9.3 powers of ten off on average (185% of their mean size), with a mean error of +9.3.", "log₁₀ K of exchange": {"ωB97M-V": 11.5, "PBE0-D3(BJ)": 10.2, "r²SCAN-D4": 11.1, "LC-ωPBE-D3(BJ)": 11.6}, "agreement": "The 4 methods agree in sign, and span 1.4, or 12% of ωB97M-V's value. They share the structures and the model of the water, whose errors aren't in that spread.", "in_another_continuum": {"ωB97M-V in C-PCM": 13.4}}], "free_energy's_parts_kJ_per_mol": {"ωB97M-V energy in a vacuum": -176.4, "ωB97M-V SMD solvation": 85.0, "B3LYP-D4 nuclear motion, with spin and symmetry": 26.0, "total with no outer waters": -65.4, "ωB97M-V change to the model with outer waters": 13.1, "total with 12 outer waters": -52.3}, "species": [{"species": "[SiO(C₆H₄O₂)(OH)₂]²⁻", "spin": "singlet", "coordination_number": 4, "shape": "tetrahedral", "bonds_to_the_centre": [{"donor": "phenolic O of C₆H₄O₂", "B3LYP-D4_lengths_Å": [1.691], "ωB97M-V_bond_orders": [0.6]}, {"donor": "O", "B3LYP-D4_lengths_Å": [1.569], "ωB97M-V_bond_orders": [1.1]}, {"donor": "OH", "B3LYP-D4_lengths_Å": [1.651, 1.68], "ωB97M-V_bond_orders": [0.72, 0.66]}], "ωB97M-V_charges_e": {"Si": 1.85, "C₆H₄O₂": -1.43, "O": -1.24, "OH, on average": -0.59}, "most_positive_proton": {"on": "O", "ωB97M-V_charge_e": 0.406, "B3LYP-D4_bond_length_Å": 0.968}, "ωB97M-V_levels_eV": {"highest filled": -7.326, "lowest empty": 0.943}, "ωB97M-V_dipole_D": 14.1, "ωB97M-V_SMD_solvation_energy_kJ_per_mol": -833.0, "B3LYP-D4_zero_point_energy_kJ_per_mol": 311.0, "symmetry_number": 1, "searched": {"relaxations by the learned potential": 528, "constitutions ranked by DFT": 34, "forms that DFT began to relax": 10}, "other_forms": [{"form": "[Si(C₆H₄O₂)(OH)₄]²⁻", "spin": "singlet", "shape": "trigonal bipyramidal", "donors": {"phenolic O of C₆H₄O₂": 1, "OH": 4}, "free_energy_above_it_with_no_outer_waters_kJ_per_mol": {"ωB97M-V": 10.4, "PBE0-D3(BJ)": 12.7, "r²SCAN-D4": 8.2, "LC-ωPBE-D3(BJ)": 12.9}}], "forms_compared_with_outer_waters": {"about": "Each is from its own search, and as DFT left it. Their free energies are by ωB97M-V and the learned potential's vibrations, and are unsure by about 10 kJ/mol. ", "forms": [{"form": "[SiO(C₆H₄O₂)(OH)₂]²⁻", "spin": "singlet", "shape": "tetrahedral", "donors": {"phenolic O of C₆H₄O₂": 1, "O": 1, "OH": 2}, "free_energy_kJ_per_mol": 0}, {"form": "[Si(C₆H₄O₂)(OH)₄]²⁻", "spin": "singlet", "shape": "trigonal bipyramidal", "donors": {"phenolic O of C₆H₄O₂": 1, "OH": 4}, "free_energy_kJ_per_mol": 27}]}, "its_clusters_with_outer_waters": [{"hydrogen_bonds_given_to_the_outer_waters": 1, "hydrogen_bonds_taken_from_them": 7, "ωB97M-V_charge_on_them_e": -0.53, "B3LYP-D4_bonds_to_the_centre_Å": {"phenolic O of C₆H₄O₂": [1.674], "O": [1.588], "OH": [1.648, 1.65]}, "ωB97M-V_chemical_potential_less_that_with_no_outer_waters_kJ_per_mol": -50.3}]}, {"species": "C₆H₆O₂", "spin": "singlet", "the_ligands'_movable_protons_are_on": {"phenolic O": 2}, "most_positive_proton": {"on": "O", "ωB97M-V_charge_e": 0.426, "B3LYP-D4_bond_length_Å": 0.97}, "ωB97M-V_most_negative_donor's_charge_e": -0.57, "ωB97M-V_levels_eV": {"highest filled": -8.312, "lowest empty": 1.026}, "ωB97M-V_dipole_D": 3.54, "ωB97M-V_SMD_solvation_energy_kJ_per_mol": -33.1, "B3LYP-D4_zero_point_energy_kJ_per_mol": 284.4, "symmetry_number": 1, "searched": {"relaxations by the learned potential": 132, "constitutions ranked by DFT": 1, "forms that DFT began to relax": 2}, "its_clusters_with_outer_waters": [{"hydrogen_bonds_given_to_the_outer_waters": 2, "hydrogen_bonds_taken_from_them": 3, "ωB97M-V_charge_on_them_e": 0.05, "ωB97M-V_chemical_potential_less_that_with_no_outer_waters_kJ_per_mol": 5.6}, {"hydrogen_bonds_given_to_the_outer_waters": 2, "hydrogen_bonds_taken_from_them": 3, "ωB97M-V_charge_on_them_e": 0.03, "ωB97M-V_chemical_potential_less_that_with_no_outer_waters_kJ_per_mol": 10.7}, {"hydrogen_bonds_given_to_the_outer_waters": 2, "hydrogen_bonds_taken_from_them": 3, "ωB97M-V_charge_on_them_e": 0.04, "ωB97M-V_chemical_potential_less_that_with_no_outer_waters_kJ_per_mol": 4.7}]}, {"species": "[Si(C₆H₄O₂)₂(OH)₂]²⁻", "spin": "singlet", "coordination_number": 6, "shape": "octahedral", "opposite_each_other": ["OH and phenolic O of C₆H₄O₂", "OH and phenolic O of C₆H₄O₂", "phenolic O of C₆H₄O₂ and phenolic O of C₆H₄O₂"], "bonds_to_the_centre": [{"donor": "phenolic O of C₆H₄O₂", "B3LYP-D4_lengths_Å": [1.82, 1.822, 1.835, 1.854], "ωB97M-V_bond_orders": [0.48, 0.48, 0.48, 0.47]}, {"donor": "OH", "B3LYP-D4_lengths_Å": [1.746, 1.753], "ωB97M-V_bond_orders": [0.58, 0.58]}], "ωB97M-V_charges_e": {"Si": 1.8, "C₆H₄O₂, on average": -1.31, "OH, on average": -0.59}, "most_positive_proton": {"on": "O", "ωB97M-V_charge_e": 0.379, "B3LYP-D4_bond_length_Å": 0.966}, "ωB97M-V_levels_eV": {"highest filled": -7.276, "lowest empty": 1.005}, "ωB97M-V_dipole_D": 7.31, "ωB97M-V_SMD_solvation_energy_kJ_per_mol": -750.2, "B3LYP-D4_zero_point_energy_kJ_per_mol": 535.9, "symmetry_number": 1.0, "searched": {"relaxations by the learned potential": 792, "constitutions ranked by DFT": 54, "forms that DFT began to relax": 13}, "B3LYP-D4_harmonic_wavenumbers_cm⁻¹": "21 53 103 125 182 196 233 238 245 260 276 287 299 331 345 383 398 428 463 475 476 541 561 577 584 588 589 611 636 652 657 662 673 751 751 760 762 826 834 864 865 877 882 902 928 934 934 978 978 1033 1034 1104 1104 1144 1144 1238 1244 1281 1294 1298 1299 1393 1394 1482 1482 1522 1530 1632 1633 1636 1637 3163 3164 3171 3171 3179 3179 3188 3188 3830 3835", "B3LYP-D4_atoms_Å": "Si 0.000 0.000 0.000; O -1.227 -1.152 -0.733; C -2.481 -0.892 -0.340; C -3.625 -1.576 -0.750; C -4.881 -1.182 -0.246; C -4.981 -0.118 0.653; C -3.828 0.577 1.068; C -2.584 0.190 0.573; O -1.406 0.755 0.879; H -3.537 -2.407 -1.454; H -5.780 -1.716 -0.565; H -5.959 0.183 1.039; H -3.897 1.412 1.771; O 1.238 -0.740 -1.111; C 1.278 -0.168 -2.323; C 2.094 -0.563 -3.383; C 2.028 0.140 -4.602; C 1.155 1.220 -4.750; C 0.329 1.622 -3.682; C 0.390 0.930 -2.473; O -0.330 1.199 -1.375; H 2.774 -1.410 -3.257; H 2.667 -0.167 -5.435; H 1.110 1.762 -5.699; H -0.358 2.466 -3.789; O 0.343 -1.189 1.232; O 1.113 1.129 0.749; H 0.979 -0.840 1.870; H 1.114 1.973 0.280", "its_clusters_with_outer_waters": [{"hydrogen_bonds_given_to_the_outer_waters": 1, "hydrogen_bonds_taken_from_them": 8, "ωB97M-V_charge_on_them_e": -0.59, "B3LYP-D4_bonds_to_the_centre_Å": {"phenolic O of C₆H₄O₂": [1.795, 1.804, 1.837, 1.839], "OH": [1.745, 1.765]}, "ωB97M-V_chemical_potential_less_that_with_no_outer_waters_kJ_per_mol": -39.3}], "the_first_cluster's_B3LYP-D4_atoms_Å": "Si 0.000 0.000 0.000; O -1.343 -1.050 -0.685; C -2.543 -0.781 -0.139; C -3.737 -1.442 -0.419; C -4.910 -1.032 0.243; C -4.877 0.017 1.165; C -3.670 0.683 1.450; C -2.512 0.278 0.794; O -1.284 0.810 0.959; H -3.751 -2.262 -1.141; H -5.852 -1.544 0.031; H -5.794 0.326 1.674; H -3.632 1.504 2.171; O 1.140 -0.822 -1.131; C 1.256 -0.205 -2.325; C 2.061 -0.625 -3.379; C 2.062 0.123 -4.571; C 1.267 1.267 -4.693; C 0.450 1.688 -3.627; C 0.446 0.948 -2.447; O -0.289 1.214 -1.351; H 2.678 -1.521 -3.272; H 2.692 -0.196 -5.406; H 1.276 1.842 -5.622; H -0.180 2.577 -3.714; O 0.299 -1.186 1.245; O 1.241 1.061 0.670; H 1.232 -1.453 1.369; H 1.274 1.918 0.222; O -0.371 3.857 -0.522; H -0.509 3.744 0.442; H -0.390 2.935 -0.869; O 1.309 1.581 3.308; H 0.721 0.876 3.662; H 1.295 1.397 2.328; O 3.826 0.231 0.915; H 2.897 0.537 0.754; H 4.003 0.518 1.838; O -0.918 3.167 2.216; H -0.130 2.949 2.748; H -1.122 2.298 1.785; O 1.728 -3.428 -0.845; H 0.948 -3.723 -0.323; H 1.523 -2.472 -1.024; O 2.926 -2.304 1.512; H 2.705 -2.774 0.682; H 3.350 -1.457 1.232; O 3.949 0.971 3.630; H 4.418 1.791 3.844; H 2.989 1.222 3.604; O -1.536 -1.707 -3.291; H -1.440 -1.464 -2.333; H -0.783 -1.276 -3.724; O -0.562 -3.705 0.771; H -0.346 -2.754 0.971; H -0.402 -4.176 1.602; O -0.457 -0.556 3.750; H -0.139 -1.284 4.304; H -0.221 -0.820 2.818; O -1.126 -4.452 -3.539; H -1.275 -3.483 -3.445; H -0.151 -4.555 -3.472; O 1.672 -4.630 -3.276; H 1.735 -4.225 -2.371; H 1.988 -5.539 -3.168"}], "run_times": ["a search by a learned potential (OrbMol-v2, with a cheap continuum), with single points by B3LYP-D4 in C-PCM water in PySCF, 3 runs (3 to 24 atoms): 18 to 475 s each on 8 vCPUs (AMD EPYC).", "relaxation of the likeliest forms by B3LYP-D4 in C-PCM water, in PySCF, 2 runs (21 atoms): 53 to 469 s each on 8 vCPUs (Intel Xeon).", "a search by a learned potential (OrbMol-v2, with a cheap continuum), with single points and forces by B3LYP-D4 in C-PCM water in PySCF, 2 runs (24 atoms): 522 to 636 s each on 8 vCPUs (AMD EPYC).", "relaxation of the likeliest forms by B3LYP-D4 in C-PCM water, in PySCF, 2 runs (3 to 14 atoms): 17 to 51 s each on 4 vCPUs (AMD EPYC).", "vibrations by B3LYP-D4 in C-PCM water, in PySCF, 2 runs (3 to 14 atoms): 5 to 352 s each on 4 vCPUs (AMD EPYC).", "def2-TZVPD single points in PySCF, in four functionals in SMD water, and in ωB97M-V also in C-PCM and a vacuum, 7 runs (3 to 21 atoms): 11 to 941 s each on 4 vCPUs (AMD EPYC).", "vibrations by B3LYP-D4 in C-PCM water, in PySCF, 3 runs (18 to 29 atoms): 253 to 1,769 s each on 16 vCPUs (AMD EPYC).", "a search for forms with more bound waters by a learned potential (OrbMol-v2, with a cheap continuum), with single points by B3LYP-D4 in C-PCM water in PySCF (24 atoms): 73 s on 8 vCPUs (AMD EPYC).", "a search of outer waters by a learned potential (OrbMol-v2, with a cheap continuum), 6 runs (50 to 65 atoms): 992 to 2,178 s each on 32 vCPUs (AMD EPYC).", "relaxation with outer waters by B3LYP-D4 in C-PCM water, in PySCF, 5 runs (50 to 57 atoms): 470 to 953 s each on 16 vCPUs (AMD EPYC).", "def2-TZVPD single points in PySCF, in three functionals in SMD water, 2 runs (54 to 57 atoms): 808 to 832 s each on 32 vCPUs (AMD EPYC).", "vibrations with outer waters by B3LYP-D4 in C-PCM water, in PySCF, 12 runs (50 to 65 atoms): 1,084 to 3,206 s each on 32 vCPUs (AMD EPYC, Intel Xeon).", "def2-TZVPD single points in PySCF, in three functionals in SMD water, 3 runs (50 atoms): 753 to 996 s each on 16 vCPUs (AMD EPYC, Intel Xeon).", "a search by a learned potential (OrbMol-v2, with a cheap continuum), with single points by B3LYP-D4 in C-PCM water in PySCF (35 atoms): 886 s on 16 vCPUs (AMD EPYC).", "relaxation of the likeliest forms by B3LYP-D4 in C-PCM water, in PySCF, 2 runs (32 atoms): 824 to 1,364 s each on 16 vCPUs (AMD EPYC).", "a search by a learned potential (OrbMol-v2, with a cheap continuum), with single points and forces by B3LYP-D4 in C-PCM water in PySCF, 2 runs (35 atoms): 1,175 to 1,300 s each on 16 vCPUs (AMD EPYC).", "def2-TZVPD single points in PySCF, in four functionals in SMD water, and in ωB97M-V also in C-PCM and a vacuum, 6 runs (29 to 32 atoms): 1,243 to 2,247 s each on 8 vCPUs (AMD EPYC, Intel Xeon).", "relaxation with outer waters by B3LYP-D4 in C-PCM water, in PySCF (65 atoms): 1,232 s on 32 vCPUs (AMD EPYC).", "def2-TZVPD single points in PySCF, in three functionals in SMD water (65 atoms): 931 s on 60 vCPUs (Intel Xeon)."]}